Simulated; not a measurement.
{"formula": "CoV2O6", "space_group": "Amm2", "property": "refractive index and optical absorption", "method": {"name": "r²SCAN+U by independent particles, moved to HSE06's gap, without excitons, local fields, phonons or spin–orbit coupling", "program": "dft", "known_error": "We have no test on magnets, and in our tests on 54 other crystals with direct gaps over 1.2 eV, it missed the refractive index measured below the gap by 3% on average."}, "notes": ["In a magnet one shift for all transitions is crude, and those within an ion's own shell, which colour many such crystals, are missing.", "The onsets share the error of HSE06's gap. In our tests on 44 magnetic insulators of 3d metals, HSE06 missed the measured gap, mostly an edge of absorption, by 0.7 eV on average, and was usually too wide.", "The remaining notes are on the crystal's structure and ground state.", "In our tests on oxides, the gap in r²SCAN with a U missed measured ones by 0.5 eV on average, and was about as often too wide as too narrow.", "r²SCAN+U can choose the wrong magnetic order, or give one to a crystal that really has none."], "caution": "Some of these results are doubtful; see the notes after them.", "values": {"refractive_index_at_long_wavelengths": 2.06, "electronic_permittivity": 4.23, "refractive_index_at_589_nm": 2.16, "refractive_index_at_589_nm_by_polarisation": {"along a": 2.18, "along b": 2.11, "along c": 2.2}, "birefringence_at_long_wavelengths": 0.121, "birefringence_at_589_nm": 0.088, "abbe_number": null, "onset_of_direct_absorption_at_1_per_μm_eV": 2.73, "onset_above_band_gap_eV": 0.13, "onset_of_direct_absorption_at_10_per_μm_eV": 3.18, "direct_absorption_at_589_nm_per_μm": 0, "efficiency_of_an_ideal_solar_cell_0.5_μm_thick_by_direct_absorption_percent": 7.4}, "structure": {"cell": {"a": 5.149, "b": 5.448, "c": 9.516}, "sites": [["Co", "2a", 0, 0, 0], ["V", "2a", 0, 0, 0.3783], ["V", "2b", 0.5, 0, 0.5045], ["O", "2a", 0, 0, 0.2061], ["O", "2b", 0.5, 0, 0.6696], ["O", "8f", 0.2429, 0.2212, 0.4439]], "relaxed_in": "r²SCAN+U (U = 2.3 eV on Co and 1 eV on V)", "starting_structure": "a calculated one from the Alexandria database"}, "ground_state": {"method": "r²SCAN+U", "program": "dft", "energy_above_hull_meV_per_atom": 84, "magnetic_order": "antiferromagnetic"}, "notes_on_the_results": {"notes": ["Every transition is moved up by 0.89 eV, which makes the least direct gap 2.72 eV, as in HSE06. The band gap in HSE06 is 2.60 eV, and without phonons nothing is absorbed between the two.", "The transition across r²SCAN+U's least direct gap is weak: its Kane energy 2|p|²/m is 0.12 eV, as a mean over polarisations (0.00 along a, 0.35 along b and 0.00 along c). No transition at that point up to 3.0 eV higher has a mean Kane energy of 1 eV.", "Some polarisation reaches 1 per μm at 2.72 eV, and at 3.03 eV all of them do, a spread of 0.30 eV. By axis, it is first reached at 3.02 eV along a, 2.72 eV along b and 3.01 eV along c.", "Up to 10 eV, the mean ε₂, smoothed by 0.1 eV, has peaks of 1.3 at 3.3 eV, 5.1 at 5.7 eV, 5.1 at 6.7 eV and 5.7 at 8.3 eV.", "The mean index rises by 0.1125 from 656 to 486 nm, for an Abbe number of 10.3, which doesn't count, since the crystal absorbs at or near those wavelengths.", "Sunlight (AM1.5G) offers 5.0 mA/cm² above the band gap of 2.60 eV, of which a film 500 nm thick on a mirror, with no reflection at its front, absorbs 3.5 by direct transitions. With only the radiative loss of a perfect absorber with that gap, a film's efficiency would be 7.4%.", "The order of its spins splits polarisations that the given structure makes alike, so the spread of the onsets is unsure, and the birefringence may owe something to that order.", "The remaining notes are on the crystal's structure and ground state.", "The crystal lies 84 meV per atom above another structure of this formula, one from the Materials Project in space group C2/m.", "Another structure of this formula, a measured one (COD 2002873) in space group P-1, lies 82 meV per atom below the crystal."]}, "run_times": {"this_property": ["HSE06 single point with band energies (18 atoms, 32 k-points, bands at 4 k-points, spin-polarised): 2.0 min on 16 vCPUs (Intel Xeon).", "r²SCAN+U single point with independent-particle optics (18 atoms, 144 k-points, 166 bands, k·p interpolation between the k-points, spin-polarised): 2.5 min on 16 vCPUs (Intel Xeon).", "r²SCAN+U single point with independent-particle optics (18 atoms, 144 k-points, 1 k-point for the optics, 57 empty bands, spin-polarised): 68 s on 16 vCPUs (Intel Xeon).", "Together these used 91 vCPU-minutes."]}}